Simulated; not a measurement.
{"formula": "TlF3", "space_group": "Pnma", "property": "electric field gradients and quadrupole couplings", "method": {"name": "r²SCAN", "program": "our DFT code", "known_error": "In our tests on 74 crystals, 83 quadrupole couplings of various elements lay typically 10% from the measured ones, and within 25% four times in five, though small ones can be far off."}, "notes": ["The gradients are for atoms at rest. Vzz is the tensor's principal value of largest size. A site's number counts its element's sites in the structure's order.", "Spin–orbit coupling is left out, which can move the gradients at and beside Tl. In our tests it moved some heavy elements' by next to nothing, and Bi's in Bi₂Se₃ by over half.", "We haven't compared a gradient at Tl with measurement, so the known error doesn't cover it.", "The remaining notes are on the crystal's structure and ground state.", "The gap of a halide in r²SCAN is typically 25 to 35% too narrow, by our tests."], "caution": "The crystal's structure or ground state is in some doubt; see the notes after the results.", "structure": {"cell": {"a": 5.908, "b": 7.023, "c": 4.828}, "sites": [["Tl", "4c", 0.1296, 0.25, 0.04], ["F", "4c", 0.464, 0.25, 0.8682], ["F", "8d", 0.1627, 0.5675, 0.8405]], "relaxed_in": "r²SCAN", "starting_structure": "a measured one from the Crystallography Open Database"}, "values": {"sites": {"Tl": {"Vzz_1e21_V_per_m2": -15.1, "asymmetry": 0.15}, "F1": {"Vzz_1e21_V_per_m2": 14.6, "asymmetry": 0.53, "Vzz_axis": "at 17° to its shortest bond (to Tl)"}, "F2": {"Vzz_1e21_V_per_m2": -11.0, "asymmetry": 0.17, "Vzz_axis": "at 88° to its shortest bond (to Tl)"}}}, "ground_state": {"method": "r²SCAN", "program": "our DFT code", "energy_above_hull_meV_per_atom": 0, "magnetic_order": "none"}, "notes_on_the_results": {"notes": ["By Löwdin's projections, F1's p orbital along the axis of Vzz holds 1.72 electrons, and the two across it 1.93 each on average; F2's p orbital along the axis of Vzz holds 1.96 electrons, and the two across it 1.80 each on average. These counts move charge from anions to cations, so they compare only between sites with like neighbours, and to about 0.03 electron. In our tests such counts followed large changes of a gradient, but not always those of about 10%.", "The remaining notes are on the crystal's structure and ground state.", "Only estimates put some other structures of this formula higher, so one may still be lower. They rest partly on a stored DFT result in VASP's r²SCAN, shifted by a fit to the scale of our DFT code's r²SCAN, and partly on a structure that a learned potential relaxed, and DFT didn't."]}, "run_times": {"this_property": ["Our DFT code, r²SCAN single point with electric field gradients (16 atoms, 200 k-points): 17 s on 4 vCPUs (AMD EPYC).", "Our DFT code, r²SCAN single point (16 atoms, 200 k-points): 24 s on 4 vCPUs (AMD EPYC).", "Together these used 2.7 vCPU-minutes."]}}